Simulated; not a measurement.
{"formula": "C18H15Cl3PSb", "space_group": "P-1", "property": "Mössbauer parameters", "of": {"nucleus": "121Sb"}, "method": {"name": "r²SCAN+rVV10", "program": "dft", "known_error": "In our tests its isomer shifts missed 16 measured ones by 0.5 mm/s on average, and its quadrupole couplings missed 83 measured ones of various elements, three of them Sb's, by 10% in the median."}, "notes": ["The parameters are for atoms at rest. Velocities are for the γ ray of 37.13 keV. The coupling is eQVzz, for the ground level's tabulated quadrupole moment Q of −543 mb (Stone, IAEA, INDC(NDS)-0833, 2021).", "The isomer shift is against InSb, from the density at the nucleus by a straight line that is fitted to the measured shifts of 16 sites. In our tests that line put InSb itself at +0.47 mm/s, and not at zero. How well it ranks similar crystals hasn't been tested.", "Spin–orbit coupling is left out, which can move the gradients at and beside Sb. In our tests it moved some heavy elements' by next to nothing, and Bi's in Bi₂Se₃ by over half.", "The remaining notes are on the crystal's structure and ground state.", "In a crystal of molecules, the gap in r²SCAN+rVV10 was typically 35 to 45% narrower than by G₀W₀ in our tests."], "structure": {"cell": {"a": 10.47, "b": 10.482, "c": 10.518, "alpha": 92.91, "beta": 115.64, "gamma": 114.56}, "sites": [["C", "2i", 0.0449, 0.1544, 0.1134], ["C", "2i", 0.0949, 0.2076, 0.6358], ["C", "2i", 0.1112, 0.2084, 0.0255], ["C", "2i", 0.146, 0.1684, 0.2591], ["C", "2i", 0.1616, 0.3565, 0.6497], ["C", "2i", 0.1696, 0.5526, 0.2607], ["C", "2i", 0.1897, 0.1398, 0.6597], ["C", "2i", 0.196, 0.6904, 0.2441], ["C", "2i", 0.2282, 0.5329, 0.4], ["C", "2i", 0.2776, 0.2757, 0.0828], ["C", "2i", 0.2795, 0.809, 0.3671], ["C", "2i", 0.3129, 0.2355, 0.3175], ["C", "2i", 0.314, 0.6521, 0.5238], ["C", "2i", 0.3244, 0.4382, 0.6871], ["C", "2i", 0.3381, 0.7905, 0.5071], ["C", "2i", 0.3511, 0.2205, 0.6961], ["C", "2i", 0.3794, 0.2898, 0.2294], ["C", "2i", 0.4189, 0.3699, 0.7101], ["Sb", "2i", 0.4093, 0.7818, 0.9279], ["P", "2i", 0.4068, 0.6316, 0.7052], ["H", "2i", 0.0311, 0.8549, 0.3934], ["H", "2i", 0.0333, 0.1978, 0.9118], ["H", "2i", 0.0852, 0.8983, 0.9321], ["H", "2i", 0.0952, 0.128, 0.3286], ["H", "2i", 0.0873, 0.4088, 0.6318], ["H", "2i", 0.1036, 0.4599, 0.1651], ["H", "2i", 0.1385, 0.0238, 0.6504], ["H", "2i", 0.1528, 0.7056, 0.1352], ["H", "2i", 0.2079, 0.4253, 0.4119], ["H", "2i", 0.3003, 0.9166, 0.3536], ["H", "2i", 0.3276, 0.3191, 0.0134], ["H", "2i", 0.3909, 0.2459, 0.4311], ["H", "2i", 0.4039, 0.883, 0.603], ["H", "2i", 0.4246, 0.1676, 0.7135], ["H", "2i", 0.4552, 0.5678, 0.2608], ["Cl", "2i", 0.1829, 0.7915, 0.7407], ["Cl", "2i", 0.2323, 0.5548, 0.9523], ["Cl", "2i", 0.3953, 0.9666, 0.1217]], "relaxed_in": "r²SCAN+rVV10", "starting_structure": "a measured one from the Crystallography Open Database"}, "values": {"sites": {"Sb": {"isomer_shift_mm_per_s": -6.57, "quadrupole_coupling_mm_per_s": 7.21, "Vzz_1e21_V_per_m2": -16.4, "asymmetry": 0.52, "Vzz_axis": "at 41° to its shortest bond (to Cl)"}}}, "ground_state": {"method": "r²SCAN+rVV10", "program": "dft", "energy_above_hull_meV_per_atom": 150, "magnetic_order": "none"}, "notes_on_the_results": {"notes": ["By Löwdin's projections, Sb's valence shell holds 1.87 s and 2.19 p electrons, of which the p orbital along the axis of Vzz holds 0.83 electrons, and the two across it 0.68 each on average. These counts move charge from anions to cations, so they compare only between sites with like neighbours, and to about 0.03 electron. In our tests an imbalance of under 0.2 electron followed the gradient poorly. In a few test crystals an s electron was worth about −19 mm/s of shift, and a p electron +1."]}, "run_times": {"this_property": ["r²SCAN+rVV10 single point with electric field gradients (76 atoms, 48 k-points): 34 s on 16 vCPUs (AMD EPYC).", "r²SCAN+rVV10 single point (76 atoms, 48 k-points): 76 s on 16 vCPUs (Intel Xeon).", "Together these used 29 vCPU-minutes."]}}